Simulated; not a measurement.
{"formula": "CuGeSiP3", "space_group": "Cm", "property": "band gap", "method": {"name": "HSE06, without phonons or spin–orbit coupling, but for the values that name the coupling", "program": "dft", "known_error": "In our tests on 80 compounds of Cu or Ag, HSE06 missed the measured gap by 0.35 eV on average, and was usually too narrow."}, "notes": ["HSE06's band edges were sought on its k-mesh, at points where the ground state's bands lie at or near their edges, and where its own levels pointed to a narrower gap. So a place that symmetry doesn't fix is usually taken from those bands, and is only rough.", "The change that spin–orbit coupling makes to the gap is from HSE06 made self-consistent with it.", "Coordinates of k are in the reciprocal axes of the conventional cell."], "caution": "The crystal's structure or ground state is in some doubt; see the notes after the results.", "values": {"band_gap_eV": 0.38, "gap_type": "indirect", "valence_top_at": "zone-boundary point k = (1, 0, 0)", "conduction_bottom_at": "near k = (1.28, 0, −0.32)", "least_direct_gap_eV": 0.43, "least_direct_gap_at": "zone-boundary point k = (1, 0, 0)", "band_gap_with_spin_orbit_eV": 0.37, "least_direct_gap_with_spin_orbit_eV": 0.43}, "structure": {"cell": {"a": 12.36, "b": 3.731, "c": 5.319, "beta": 115.37}, "sites": [["Cu", "2a", 0, 0, 0], ["Ge", "2a", 0.3353, 0, 0.3242], ["Si", "2a", 0.6615, 0, 0.6481], ["P", "2a", 0.161, 0, 0.9026], ["P", "2a", 0.503, 0, 0.2409], ["P", "2a", 0.8333, 0, 0.5939]], "relaxed_in": "r²SCAN", "starting_structure": "a calculated one from the Open Quantum Materials Database"}, "ground_state": {"method": "r²SCAN", "program": "dft", "energy_above_hull_meV_per_atom": 7, "band_gap_eV": 0.0, "magnetic_order": "none"}, "notes_on_the_results": {"notes": ["The remaining notes are on the crystal's structure and ground state.", "The ground state's bands, in r²SCAN, touch or overlap only slightly, and that functional can close a real gap."]}, "run_times": {"this_property": ["HSE06 single point with band energies, 4 runs (6 atoms, 135 k-points): from 47 s (bands at 5 k-points) to 80 s (bands at 10 k-points) on 16 vCPUs, summing to 4.6 min.", "r²SCAN+SOC single point with band energies (6 atoms, 243 k-points, with a search for the band edges): 41 s on 16 vCPUs (AMD EPYC).", "HSE06+SOC single point with band energies, 4 runs (6 atoms, 135 k-points): from 4.2 min (bands at 5 k-points) to 9.5 min (bands at 2 k-points) on 16 vCPUs, summing to 27 min.", "Together these used 8.5 vCPU-hours."]}}